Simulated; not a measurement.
{"fragment": "Ru(CH3)Cp(CO)2", "formula": "RuC8H8O2", "abbreviations": {"Cp": "cyclopentadienyl, C5H5"}, "face": "Ru(0001)", "about": "Part of a network of reactions for the thermal atomic layer deposition of Ru on itself. The slab was cut from the crystal at rev-vdW-DF2's lattice (a = 2.711, c = 4.276 Å), and is 6.4 Å thick, with its lowest 50% of atoms held. In rev-vdW-DF2's tests of this slab with Cl, CO and an adatom, a finer k-mesh than the energies' moved an energy of adsorption by up to 0.01 eV (0.5%), a wider cell (where the site was the same) by 0.01 eV (0.6%), and more held layers by 0.07 eV (3.3%), where the percentages are of those energies' mean size.", "method": "Plane-wave PAW DFT. rev-vdW-DF2 made the structures and vibrations, from starts that learned potentials proposed, and r²SCAN+rVV10, optB88-vdW and RPBE are single points on those structures. optB88-vdW is close kin to rev-vdW-DF2, so their agreement shows little, and RPBE has no dispersion, so it binds large fragments too weakly. A star marks what is adsorbed. Each fragment is alone in its cell on a clean face, where a film that grows is crowded and rough. Energies are electronic, with no zero-point energy unless they say so. The slab is Ru100, with its lowest 50 atoms held, in a cell of 1.59 nm² by 25 Å, with a dipole correction. Its k-mesh is 2×2 shifted for structures and 3×3 shifted for energies, which are extrapolated from a Gaussian smearing of 0.2 eV. Each energy had a search for lower electronic states. rev-vdW-DF2's also tested for a magnet, and the other methods have spin only where it found one. Free molecules and solids were relaxed in rev-vdW-DF2 too, in cells and meshes of their own, and each method has one cutoff for them and the slab. Atoms count as bonded within 1.22 times the sum of their covalent radii plus 0.1 Å, and hollows of different stacking aren't told apart. Wavenumbers are with the slab held still, so by the reduced mass the stretch of a bond to one of its atoms is too low, by up to about half where that atom is much the lighter.", "search": "The learned potential PET-MAD relaxed 112 starts, which were made by bringing the free molecule down onto the face, and as that could put its centre on the slab, 72 more that were docked. It then tried 96 changes to the lowest. Another learned potential relaxed 144 more starts. DFT relaxed 4 of the proposed structures.", "known_errors": ["Against 9 binding energies of H, O and small molecules on Ru, Rh and Ir, derived from measurements, the mean absolute error was 0.33 eV (29% of the mean size) in rev-vdW-DF2, 0.49 (43%) in r²SCAN+rVV10, 0.33 (29%) in optB88-vdW and 0.29 (25%) in RPBE. In rev-vdW-DF2, all of them were too strong. RPBE's error is mostly that of NH₃ and two alkanes, which it binds too weakly or not at all. In rev-vdW-DF2, 7 differences between them of over 0.2 eV (0.61 on average) were 25% off, and 100% had the right sign. So rev-vdW-DF2 missed our pass mark (0.2 eV and 25%, with differences under 50% off and 85% right in sign). Trends between faces are barely tested. No measured case had a halogen, a precursor or a large ligand, or was on Mo or a compound.", "In all 26 whole reactions that were checked against tabulated enthalpies (of metal halides, carbonyls and RuO₄), all four methods put the way from the gaseous precursor to the film too far uphill, by a mean 1.6 to 1.9 eV a molecule (47% to 57% of the mean size). Their spread doesn't show this error, and how it's shared among the steps is unknown.", "A random 75 early fragments were searched again, about three times as hard and from another seed. In rev-vdW-DF2 that found a state over 0.1 eV lower (3% of a mean formation energy) in 6 of them, by at most 0.8 eV. The larger ones among them had had about 50 to 65 starts on PET-MAD, where later ones have 112."], "first_starts_that_became_something_else_on_PET-MAD": {"Ru(CH3)Cp(CO)* + CO*": 16}, "adsorption_energy_eV": {"reaction": "Ru(CH3)Cp(CO)2(g) → Ru(CH3)Cp(CO)2*", "rev-vdW-DF2": -2.83, "r²SCAN+rVV10": -3.33, "optB88-vdW": -2.64, "RPBE": -0.42, "range": "2.91 eV, 126% of their mean size (0.69 eV without RPBE)", "signs": "agree"}, "formation_energy_eV": {"reaction": "Ru(solid) + 8 CH4(g) + 2 H2O(g) → Ru(CH3)Cp(CO)2* + 14 H2(g)", "rev-vdW-DF2": 7.72, "r²SCAN+rVV10": 8.47, "optB88-vdW": 7.66, "RPBE": 10.82, "range": "3.16 eV, 36% of their mean size (0.81 eV without RPBE)", "signs": "agree"}, "desorption": {"about": "Whole, by detailed balance with an ideal gas, assuming that every collision sticks with no barrier, on 15 sites a nm². It may react sooner. The adsorbate's atoms vibrate harmonically on a rigid slab, with imaginary modes and those under 50 cm⁻¹ raised to that, which understates the entropy of what is loosely bound.", "°C": [200, 300, 400], "rev-vdW-DF2_zero_point_change_on_adsorbing_eV": -0.05, "free_energy_of_adsorption_at_10_Pa_eV": {"rev-vdW-DF2": [-1.37, -1.06, -0.76], "r²SCAN+rVV10": [-1.88, -1.57, -1.26], "optB88-vdW": [-1.19, -0.88, -0.57]}, "log10_rate_constant_per_s": {"rev-vdW-DF2": [-10.9, -5.7, -2.0], "r²SCAN+rVV10": [-16.3, -10.1, -5.8], "optB88-vdW": [-8.9, -4.1, -0.7], "range": [7.4, 6.0, 5.1]}, "unbound_at_this_structure_or_too_weakly_bound_for_a_rate_in": ["RPBE"]}, "in_rev-vdW-DF2": {"bonded": "Ru to 3 Ru; C to 3 Ru (×2); O to 1 Ru (×2)", "bonds_to_the_slab_Å": {"Ru1–Ru(s)": [2.79, 2.8, 2.91], "C16–Ru(s)": [2.11, 2.21, 2.31], "O17–Ru(s)": [2.15], "C18–Ru(s)": [2.1, 2.22, 2.36], "O19–Ru(s)": [2.15]}, "own_bonds_Å": {"Ru1–C2": 2.19, "Ru1–C6": 2.37, "Ru1–C8": 2.33, "C6–C8": 1.43, "Ru1–C10": 2.24, "C8–C10": 1.42, "Ru1–C12": 2.24, "C10–C12": 1.45, "Ru1–C14": 2.33, "C6–C14": 1.43, "C12–C14": 1.42, "Ru1–C16": 2.0, "C16–O17": 1.26, "Ru1–C18": 1.99, "C18–O19": 1.26}, "bader_charge_e": -0.86, "bader_charges_e": {"Ru1": 0.7, "C2": -0.14, "C6": -0.12, "C8": -0.08, "C10": -0.09, "C12": -0.09, "C14": -0.08, "C16": 0.36, "O17": -1.05, "C18": 0.38, "O19": -1.06}, "work_function_eV": {"clean": 5.29, "with_it": 4.5}, "d_band_centre_of_the_bonded_atoms_when_clean_eV": -1.46, "largest_move_of_a_slab_atom_Å": 0.16, "wavenumbers_cm-1": "40 52 61 77 96 131 139 164 175 210 246 266 287 301 308 332 357 367 408 424 467 494 562 573 595 799 811 811 812 818 821 858 898 927 975 983 1033 1046 1105 1190 1229 1332 1341 1372 1385 1399 1400 1408 1426 2920 2954 3048 3080 3133 3134 3151 3162", "poses_and_their_eV_above_it_on_the_structures_mesh": [["Ru to 3 Ru; C to 3 Ru (×2); O to 1 Ru (×2)", 0.0], ["Ru to 3 Ru; C to 2 Ru (×2); O to 1 Ru (×2)", 0.11], ["Ru to 3 Ru; C to 1 Ru; C to 3 Ru; O to 1 Ru", 0.14], ["Ru to 3 Ru; C to 1 Ru (×2); O to 1 Ru", 0.21]], "structure_Å": "Ru1 0.00 0.00 2.42; C2 1.67 0.95 3.48; H3 1.26 1.78 4.06; H4 2.41 1.33 2.78; H5 2.13 0.19 4.12; C6 -2.04 -1.11 2.90; H7 -2.83 -1.52 2.24; C8 -0.96 -1.86 3.46; H9 -0.68 -2.87 3.19; C10 -0.29 -1.02 4.39; H11 0.56 -1.30 5.00; C12 -0.98 0.25 4.42; H13 -0.73 1.09 5.06; C14 -2.06 0.18 3.51; H15 -2.76 0.98 3.28; C16 -0.01 1.81 1.59; O17 0.01 2.96 2.10; C18 1.55 -0.95 1.60; O19 2.56 -1.50 2.11; Ru(s) 0.22 -1.49 0.07; Ru(s) -1.19 0.95 0.07; Ru(s) 1.57 0.92 0.16; Ru(s) 0.23 3.34 0.00; Ru(s) 3.00 -1.46 0.01"}, "run_times": ["a search for a fragment's poses with the learned potential PET-MAD (119 atoms): 1,992 s on 16 vCPUs (Intel Xeon).", "relaxations with a learned potential, and not DFT (119 atoms): 37 s on one shared H100.", "rev-vdW-DF2 relaxation of a slab, 5 runs (100 to 119 atoms): 82 to 1,473 s each on 16 vCPUs (AMD EPYC).", "rev-vdW-DF2 single point on a slab, with a search for lower electronic states, 3 runs (100 to 119 atoms): 47 to 2,464 s each on 16 vCPUs (AMD EPYC, Intel Xeon).", "r²SCAN+rVV10 single point on a slab, with a search for lower electronic states, 2 runs (100 to 119 atoms): 266 to 399 s each on 16 vCPUs (AMD EPYC).", "optB88-vdW single point on a slab, with a search for lower electronic states, 2 runs (100 to 119 atoms): 78 to 114 s each on 16 vCPUs (AMD EPYC).", "RPBE single point on a slab, with a search for lower electronic states, 2 runs (100 to 119 atoms): 54 to 121 s each on 16 vCPUs (AMD EPYC).", "rev-vdW-DF2 force constants of an adsorbate by finite differences in the DFT code, 4 runs (119 atoms): 1,032 to 2,945 s each on 16 vCPUs (AMD EPYC, Intel Xeon)."]}